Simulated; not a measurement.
{"formula": "Ti2NbMo", "space_group": "Cmcm", "property": "optical response and colour of a metal", "method": {"name": "r²SCAN", "program": "dft", "known_error": "In our tests on 21 metals, its reflectance near 633 nm missed the measured one by 4 percentage points in the median, but by 19 to 28 in copper, TiN and AuAl₂, and in an earlier test by 38 in VN."}, "notes": ["The spectrum is that of independent particles, without local fields or spin–orbit coupling. The free electrons' damping isn't calculated, but taken as 0.1 eV. The transitions between bands are smeared by 0.1 eV, and their lifetimes, which would smooth peaks and dips, are left out.", "A reflectance is a flat surface's at normal incidence, and the colour is that of its mirror reflection in daylight. They and ε are means over polarisations. The film is free-standing and has that mean ε, and the sunlight is AM1.5G. The sphere is far smaller than the wavelength, and a value for a range is a mean over photon energy.", "The lowest plasmon is taken as the first energy at which ε₁ rises through zero with an ε₂ under 2, or under 5 if that zero is sharp. The strongest peak of energy loss can lie far higher. Over 8 eV ε₁ often grazes zero, so the plasmon can be many eV wide, and another zero could have counted. Its energy hasn't been tested against measurement."], "values": {"unscreened_plasma_energy_of_free_electrons_eV": 5.29, "least_unscreened_plasma_energy_over_polarisations_eV": 4.77, "polarisation_of_plasmon_and_onset": "along c", "lowest_plasmon_eV": 10.44, "interband_onset_eV": null, "reflectance_percent": {"450 nm": 52, "550 nm": 55, "633 nm": 61, "650 nm": 63}, "permittivity_at_633_nm": {"ε1": -6.5, "ε2": 20}, "interband_ε2": {"0.5 eV": 103, "0.75 eV": 60, "1 eV": 49, "1.25 eV": 44, "1.5 eV": 31, "2 eV": 20, "3 eV": 18, "5 eV": 12}, "plasmonic_quality_−ε1/ε2_at_633_nm": 0.32, "colour_CIELAB": {"L*": 79, "a*": 3, "b*": 4, "C*": 5}, "sunlight_absorbed_by_an_opaque_piece_percent": 34, "daylight_through_a_10_nm_film_percent": 23, "width_of_hyperbolic_range_eV": 0.0, "absorption_of_a_small_sphere_in_water_um2_per_um3": {"400 to 700 nm": 13, "700 to 1350 nm": 3.6}, "mean_interband_ε2_from_800_to_2500_nm": 53}, "structure": {"cell": {"a": 8.969, "b": 9.398, "c": 3.177}, "sites": [["Ti", "8g", 0.2338, 0.1268, 0.25], ["Nb", "4c", 0, 0.373, 0.25], ["Mo", "4c", 0, 0.8772, 0.25]], "relaxed_in": "r²SCAN", "starting_structure": "a calculated one from the Alexandria database"}, "ground_state": {"method": "r²SCAN", "program": "dft", "energy_above_hull_meV_per_atom": 41, "magnetic_order": "none"}, "notes_on_the_results": {"notes": ["The free electrons' plasma energy is 5.29 eV (4.8 along a, 4.9 along b and 6.1 along c). The plasmon is given for light polarised along c, where the crystal conducts best. That polarisation's ε₁ first rises through zero at 2.75 eV, but with an ε₂ of 17 that is too damped to count as a plasmon. The lowest zero that is sharp, or has little loss, is the plasmon at 10.44 eV.", "Up to 8 eV, the mean ε₂ of the transitions between bands has a local peak of 22 at 4.1 eV. For light polarised along c, the ε₂ of the transitions between bands is already over 1 at 0.3 eV, the lowest energy that is looked at, so no onset is given. A clear window, in which it stays under 1 just above the plasmon, is looked for only where the plasmon lies under 5 eV.", "At 633 nm, depending on the polarisation, it reflects 59% along a, 61% along b and 63% along c, a contrast of 3 points by the unrounded values.", "The absorption of a small sphere of it in water has no strong, clear peak between 0.5 and 5 eV, but rises to 34 μm² per μm³ by 5 eV. The sphere's plasmon needs ε₁ near −3.5 and a small ε₂.", "From 2.34 eV to 2.75 eV, ε₁ is negative for one polarisation and positive for another, and that is the widest of several such stretches. But to count as hyperbolic it has to be larger in size than ε₂ in both, and no such range is 0.05 eV wide. Within that stretch it comes nearest at 2.62 eV, where ε is −0.27 + 20i along a, 1.2 + 18i along b and −1.1 + 17i along c."]}, "run_times": {"this_property": ["r²SCAN single point with independent-particle optics (8 atoms, 448 k-points, 112-point k-mesh for the optics, 137 bands, k·p interpolation between the k-points): 1.9 min on 4 vCPUs (Intel Xeon)."]}}